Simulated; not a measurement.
{"formula": "Cu3As", "space_group": "Pm-3m", "property": "band gap", "method": {"name": "HSE06, without phonons or spin–orbit coupling", "program": "dft", "known_error": "In our tests HSE06 closed several narrow gaps, of up to 0.3 eV, and an optical one of 0.75 eV. A zero can also be false where the real crystal has a lower symmetry."}, "caution": "The crystal's structure or ground state is in some doubt; see the notes after the results.", "values": {"band_gap_eV": 0.0}, "structure": {"cell": {"a": 3.706}, "sites": [["Cu", "3c", 0, 0.5, 0.5], ["As", "1a", 0, 0, 0]], "relaxed_in": "r²SCAN", "starting_structure": "a calculated one from the Materials Project"}, "ground_state": {"method": "r²SCAN", "program": "dft", "energy_above_hull_meV_per_atom": 46, "band_gap_eV": 0.0, "magnetic_order": "none"}, "notes_on_the_results": {"notes": ["The remaining notes are on the crystal's structure and ground state.", "Another structure of this formula, a measured one (COD 9008266) in space group I-43d, lies 39 meV per atom below the crystal."]}, "run_times": {"this_property": ["HSE06 single point with band energies (4 atoms, 250 k-points, bands at 6 k-points): 55 s on 16 vCPUs (AMD EPYC 7R43)."]}}